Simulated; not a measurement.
{"formula": "Ba2CaRuO6", "space_group": "Fm-3m", "property": "electric field gradients and quadrupole couplings", "method": {"name": "r²SCAN", "program": "dft", "known_error": "In our tests on 74 crystals, none a known magnet or with a U, 83 quadrupole couplings lay typically 10% from the measured ones, but small ones can be far off, and in four salts with nearly degenerate d orbitals Fe's Mössbauer splittings were mostly 1.6 to 3 times too large."}, "notes": ["The gradients are for atoms at rest. Vzz is the tensor's principal value of largest size. A coupling is the size of eQVzz/h, for the isotope's tabulated quadrupole moment Q (Stone, IAEA, INDC(NDS)-0833, 2021).", "The gradients are those of the magnetic state, whose order, uneven filling of the orbitals or slight distortion can give a site a gradient or an asymmetry that the structure's symmetry forbids. Where it makes a site's atoms differ, the largest is given. An NQR line leaves out the hyperfine field of that order, which would split it.", "The remaining notes are on the crystal's structure and ground state.", "Without a U, r²SCAN can turn an insulating oxide or halide with moments into a metal.", "r²SCAN can give a metal moments that are too large, or that the real one lacks, and can choose the wrong order."], "caution": "The crystal's structure or ground state is in some doubt; see the notes after the results.", "values": {"sites": {"Ba": {"Vzz_1e21_V_per_m2": 0.0}, "Ca": {"Vzz_1e21_V_per_m2": 0.0}, "Ru": {"Vzz_1e21_V_per_m2": 0.0}, "O": {"Vzz_1e21_V_per_m2": 3.69, "asymmetry": 0.0, "Vzz_axis": "along ⟨100⟩ (towards a neighbouring Ru)", "isotope": "17O", "quadrupole_coupling_size_MHz": 2.28, "highest_NQR_line_MHz": 0.685}}}, "structure": {"cell": {"a": 8.343}, "sites": [["Ba", "8c", 0.25, 0.25, 0.25], ["Ca", "4a", 0, 0, 0], ["Ru", "4b", 0.5, 0.5, 0.5], ["O", "24e", 0.2707, 0, 0]], "relaxed_in": "r²SCAN", "starting_structure": "a calculated one from the Open Quantum Materials Database"}, "ground_state": {"method": "r²SCAN", "program": "dft", "energy_above_hull_meV_per_atom": 0, "magnetic_order": "ferromagnetic"}, "notes_on_the_results": {"notes": ["Among the atoms of O, Vzz lies along 3 different directions.", "By Löwdin's projections, O's p orbital along the axis of Vzz holds 1.57 electrons, and the two across it 1.66 each on average. These counts move charge from anions to cations, so they compare only between sites with like neighbours, and to about 0.03 electron. In our tests an imbalance of under 0.2 electron followed the gradient poorly.", "The remaining notes are on the crystal's structure and ground state.", "The Ru ions lie on a symmetry axis and, by a rough count from the net moment, may have their d level partly filled. Uniform strains that split it led to no clearly lower state, but no run started from a Jahn–Teller distortion that alternates from ion to ion. So r²SCAN could have missed a gap that needs such a distortion, or an order of the orbitals or charges.", "The ground state leaves out spin–orbit coupling, which is strong on Ru, and can change or remove the moments, and with them the order and any gap."]}, "run_times": {"this_property": ["r²SCAN single point with electric field gradients, 2 runs (10 atoms, spin-polarised): 13 s (11×11×11 k-mesh) and 18 s (14×14×14 k-mesh) on 16 vCPUs (AMD EPYC).", "r²SCAN single point (10 atoms, 864 k-points, spin-polarised): 40 s on 4 vCPUs (AMD EPYC).", "Together these used 11 vCPU-minutes."]}}